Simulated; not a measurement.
{"formula": "TlMgMnCl6", "space_group": "P-3", "property": "effective masses", "method": {"name": "r²SCAN+U+rVV10 without spin–orbit coupling or phonons, as the bare bands' conductivity masses, averaged over each edge's carriers at 300 K", "program": "The DFT code and BoltzTraP2 26.3.1"}, "notes": ["A carrier's mass is the harmonic mean over directions.", "The distance to the next band is the least at one k-point, among the states within 0.1 eV of the edge.", "The moments are held in their order, which a real crystal may have lost at 300 K. Another order, even of nearly the same energy, can halve or double a heavy mass.", "These masses can depend strongly on the U, and with the same U two codes differed by a quarter in one of our tests. Real carriers in such a crystal may hop as small polarons, which are left out.", "Coordinates of k are in the reciprocal axes of the conventional cell.", "The remaining notes are on the crystal's structure and ground state.", "In our tests on five chlorides and bromides, the gap in r²SCAN with a U was up to 1.5 eV too narrow.", "r²SCAN+U+rVV10 can choose the wrong magnetic order, or give one to a crystal that really has none."], "caution": "Some of these results are doubtful; see the notes after them.", "values": {"electron_mass_mₑ": 1.4, "electron_masses_by_direction_mₑ": {"in the ab plane": 1.5, "along c": 1.4}, "electron_density_of_states_mass_mₑ": 1.1, "effective_density_of_conduction_states_at_300_K_per_cm3": 2.9e+19, "conduction_bottom_at": "A", "distance_to_the_next_conduction_band_of_its_spin_eV": 3.55, "hole_mass_mₑ": 4.4, "hole_masses_by_direction_mₑ": {"in the ab plane": 4.8, "along c": 3.9}, "hole_density_of_states_mass_mₑ": 9.9, "effective_density_of_valence_states_at_300_K_per_cm3": 7.8e+20, "valence_top_at": "near k = (0.41, −0.37, 0.17)", "distance_to_the_next_valence_band_of_its_spin_eV": 0.0}, "structure": {"cell": {"a": 6.453, "c": 12.683}, "sites": [["Tl", "1a", 0, 0, 0], ["Tl", "1b", 0, 0, 0.5], ["Mg", "2d", "1/3", "2/3", 0.2349], ["Mn", "2d", "1/3", "2/3", 0.7632], ["Cl", "6g", 0.0017, 0.344, 0.1145], ["Cl", "6g", 0.0036, 0.6373, 0.3361]], "relaxed_in": "r²SCAN+U+rVV10 (U = 1.7 eV on Mn)", "starting_structure": "a calculated one from the Alexandria database"}, "ground_state": {"method": "r²SCAN+U+rVV10", "program": "dft", "energy_above_hull_meV_per_atom": 47, "magnetic_order": "antiferromagnetic"}, "notes_on_the_results": {"notes": ["The remaining notes are on the crystal's structure and ground state.", "The crystal's relaxation began in space group P-31c with 18 atoms in the primitive cell, and didn't keep that symmetry.", "Against the structure on which the magnetic orders were first compared, the lowest one's relaxation strains the crystal by up to 3.7% and shifts atoms by up to 0.36 Å."], "on_the_method": {"known_error": "We have no test on magnets or on bands as narrow as its holes', whose masses depend strongly on the functional and the U, and whose real carriers often hop as small polarons."}}, "run_times": {"this_property": ["r²SCAN+U+rVV10 single point with band energies, 6 runs (18 atoms, 96 k-points, spin-polarised): from 14 s (bands at 28 k-points) to 2.9 min (bands at 320 k-points) on 16 vCPUs, summing to 7.7 min.", "BoltzTraP2, band interpolation and Boltzmann transport (18 atoms, 8 bands, 314 irreducible k-points): 4 s on 4 vCPUs (AMD EPYC).", "Together these used 2.1 vCPU-hours."]}}